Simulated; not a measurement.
{"series": "on several surfaces: La(iPrCp)₃ binds at X–H and loses iPrCp as iPrCpH", "what_changes": "the surface", "about": "These values are gathered from the members' own records, and the series may have further members that aren't given here. A pair of members is compared in the methods that have both. The methods disagree on it if two put it in opposite orders, each by more than any stated margin, and it's otherwise too close to tell if one is within that margin. Signs are counted likewise. A percentage is null where the mean size is within the margin. Agreement between methods doesn't show that they're right.", "quantities": [{"quantity": "the barrier from the lowest earlier minimum on the surface to the saddle, in eV", "methods_and_checks": [{"for": ["Si(100)-(2×1), with one H on each dimer atom"], "about": "Plane-wave PAW DFT on slabs in VASP 6.6.1, with no zero-point terms. A learned potential proposed the structures, r²SCAN+rVV10 converged them, and any other method is a single point on those. This sort of step hasn't been checked against measurements. Where 17 of our saddles' energies from the gas were set against experiments, mostly for small molecules on silicon and metals, r²SCAN+rVV10 was off by 0.38 eV on average (70% of their mean size), and too low in 16. On the same structures the error was 0.30 eV (55%) in rev-vdW-DF2, 0.28 eV (51%) in RPBE. These checks, and any counts of repeated searches, are from calculations in our DFT code, another code. On our DFT code's structures for 81 cases, VASP's barriers and energies differed from that code's by a mean 0.016 eV in r²SCAN+rVV10 (1.4% of their mean size), by 0.009 eV or less in HSE06-D3(BJ) and RPBE (under 1%), and by 0.031 eV in rev-vdW-DF2 (3%). In the 38 quickest of 64 cases that were repeated whole, r²SCAN+rVV10's values differed by a median 0.013 eV (1%). But three of those searches ended with another path or site, and had values up to fourfold, or 1.5 eV, apart. RPBE has no dispersion term, so can put a state that dispersion binds, as it does a large adsorbed molecule, far too high. The methods' agreement is therefore also counted without it."}, {"for": ["α-cristobalite SiO₂(101) with 4.9 single silanols per nm²"], "about": "Plane-wave PAW DFT on slabs in VASP 6.6.1, with no zero-point terms. A learned potential proposed the structures, r²SCAN+rVV10 converged them, and any other method is a single point on those. This sort of step missed our check against measurements. Against 4 measured apparent activation energies, of silanes with silica's OH and of water with Al–CH₃, with zero-point terms added, r²SCAN+rVV10 was off by 0.27 eV on average (31% of their mean size), and too low in 2. On the same structures the error was 0.26 eV (30%) in HSE06-D3(BJ), 0.28 eV (33%) in rev-vdW-DF2, 0.48 eV (56%) in RPBE. Of 5 differences over 0.3 eV between those cases, r²SCAN+rVV10 had the right sign in 3, and was off by 0.45 eV (55%) on average. One reference was measured in supercritical CO₂, and one is our slope through two measured rates. No barrier of a metal precursor, or on a nitride, was checked. As a rough test of energies, one molecule's ligand exchanges in r²SCAN+rVV10 released this share of a whole cycle's measured heat, which includes the film's condensation: 72% for Al₂O₃. These checks, and any counts of repeated searches, are from calculations in our DFT code, another code. On our DFT code's structures for 81 cases, VASP's barriers and energies differed from that code's by a mean 0.016 eV in r²SCAN+rVV10 (1.4% of their mean size), by 0.009 eV or less in HSE06-D3(BJ) and RPBE (under 1%), and by 0.031 eV in rev-vdW-DF2 (3%). In the 38 quickest of 64 cases that were repeated whole, r²SCAN+rVV10's values differed by a median 0.013 eV (1%). But three of those searches ended with another path or site, and had values up to fourfold, or 1.5 eV, apart. RPBE has no dispersion term, so can put a state that dispersion binds, as it does a large adsorbed molecule, far too high. The methods' agreement is therefore also counted without it."}], "members": [{"member": "Si(100)-(2×1), with one H on each dimer atom", "note": "Its own record lists a doubt.", "r²SCAN+rVV10": 1.21, "HSE06-D3(BJ)": 1.2, "rev-vdW-DF2": 1.14, "RPBE": 1.82}, {"member": "α-cristobalite SiO₂(101) with 4.9 single silanols per nm²", "note": "Its own record lists a doubt. Its largest rise ends at a product far above its lowest.", "r²SCAN+rVV10": 0.67, "HSE06-D3(BJ)": 0.73, "rev-vdW-DF2": 0.59, "RPBE": 0.76}], "agreement": {"margin": 0.03, "all methods but RPBE": {"on_each_member's_sign": {"agree": 2, "disagree": 0}, "on_each_pair's_order": {"agree": 1, "disagree": 0}}, "all methods": {"on_each_member's_sign": {"agree": 2, "disagree": 0}, "on_each_pair's_order": {"agree": 1, "disagree": 0}}, "HSE06-D3(BJ) against r²SCAN+rVV10": {"on_each_member's_sign": {"agree": 2, "disagree": 0}, "on_each_pair's_order": {"agree": 1, "disagree": 0}, "mean_difference": 0.025, "mean_absolute_difference_as_percent_of_the_mean_size": 3.7, "mean_absolute_difference_in_changes_between_members_as_percent_of_their_mean_size": 13.0}, "rev-vdW-DF2 against r²SCAN+rVV10": {"on_each_member's_sign": {"agree": 2, "disagree": 0}, "on_each_pair's_order": {"agree": 1, "disagree": 0}, "mean_difference": -0.075, "mean_absolute_difference_as_percent_of_the_mean_size": 8.0, "mean_absolute_difference_in_changes_between_members_as_percent_of_their_mean_size": 1.9}, "RPBE against r²SCAN+rVV10": {"on_each_member's_sign": {"agree": 2, "disagree": 0}, "on_each_pair's_order": {"agree": 1, "disagree": 0}, "mean_difference": 0.35, "mean_absolute_difference_as_percent_of_the_mean_size": 37.2, "mean_absolute_difference_in_changes_between_members_as_percent_of_their_mean_size": 96.3}}}, {"quantity": "the largest rise on the whole way from the reactants to the products, any desorption included, in eV", "methods_and_checks": [{"for": ["Si(100)-(2×1), with one H on each dimer atom"], "about": "Plane-wave PAW DFT on slabs in VASP 6.6.1, with no zero-point terms. A learned potential proposed the structures, r²SCAN+rVV10 converged them, and any other method is a single point on those. This sort of step hasn't been checked against measurements. Where 17 of our saddles' energies from the gas were set against experiments, mostly for small molecules on silicon and metals, r²SCAN+rVV10 was off by 0.38 eV on average (70% of their mean size), and too low in 16. On the same structures the error was 0.30 eV (55%) in rev-vdW-DF2, 0.28 eV (51%) in RPBE. These checks, and any counts of repeated searches, are from calculations in our DFT code, another code. On our DFT code's structures for 81 cases, VASP's barriers and energies differed from that code's by a mean 0.016 eV in r²SCAN+rVV10 (1.4% of their mean size), by 0.009 eV or less in HSE06-D3(BJ) and RPBE (under 1%), and by 0.031 eV in rev-vdW-DF2 (3%). In the 38 quickest of 64 cases that were repeated whole, r²SCAN+rVV10's values differed by a median 0.013 eV (1%). But three of those searches ended with another path or site, and had values up to fourfold, or 1.5 eV, apart. RPBE has no dispersion term, so can put a state that dispersion binds, as it does a large adsorbed molecule, far too high. The methods' agreement is therefore also counted without it."}, {"for": ["α-cristobalite SiO₂(101) with 4.9 single silanols per nm²"], "about": "Plane-wave PAW DFT on slabs in VASP 6.6.1, with no zero-point terms. A learned potential proposed the structures, r²SCAN+rVV10 converged them, and any other method is a single point on those. This sort of step missed our check against measurements. Against 4 measured apparent activation energies, of silanes with silica's OH and of water with Al–CH₃, with zero-point terms added, r²SCAN+rVV10 was off by 0.27 eV on average (31% of their mean size), and too low in 2. On the same structures the error was 0.26 eV (30%) in HSE06-D3(BJ), 0.28 eV (33%) in rev-vdW-DF2, 0.48 eV (56%) in RPBE. Of 5 differences over 0.3 eV between those cases, r²SCAN+rVV10 had the right sign in 3, and was off by 0.45 eV (55%) on average. One reference was measured in supercritical CO₂, and one is our slope through two measured rates. No barrier of a metal precursor, or on a nitride, was checked. As a rough test of energies, one molecule's ligand exchanges in r²SCAN+rVV10 released this share of a whole cycle's measured heat, which includes the film's condensation: 72% for Al₂O₃. These checks, and any counts of repeated searches, are from calculations in our DFT code, another code. On our DFT code's structures for 81 cases, VASP's barriers and energies differed from that code's by a mean 0.016 eV in r²SCAN+rVV10 (1.4% of their mean size), by 0.009 eV or less in HSE06-D3(BJ) and RPBE (under 1%), and by 0.031 eV in rev-vdW-DF2 (3%). In the 38 quickest of 64 cases that were repeated whole, r²SCAN+rVV10's values differed by a median 0.013 eV (1%). But three of those searches ended with another path or site, and had values up to fourfold, or 1.5 eV, apart. RPBE has no dispersion term, so can put a state that dispersion binds, as it does a large adsorbed molecule, far too high. The methods' agreement is therefore also counted without it."}], "members": [{"member": "Si(100)-(2×1), with one H on each dimer atom", "note": "Its own record lists a doubt.", "r²SCAN+rVV10": 1.72, "HSE06-D3(BJ)": 1.54, "rev-vdW-DF2": 1.62, "RPBE": 2.28}, {"member": "α-cristobalite SiO₂(101) with 4.9 single silanols per nm²", "note": "Its own record lists a doubt. Its largest rise ends at a product far above its lowest.", "r²SCAN+rVV10": 1.39, "HSE06-D3(BJ)": 1.28, "rev-vdW-DF2": 1.23, "RPBE": 1.21}], "agreement": {"margin": 0.03, "all methods but RPBE": {"on_each_member's_sign": {"agree": 2, "disagree": 0}, "on_each_pair's_order": {"agree": 1, "disagree": 0}}, "all methods": {"on_each_member's_sign": {"agree": 2, "disagree": 0}, "on_each_pair's_order": {"agree": 1, "disagree": 0}}, "HSE06-D3(BJ) against r²SCAN+rVV10": {"on_each_member's_sign": {"agree": 2, "disagree": 0}, "on_each_pair's_order": {"agree": 1, "disagree": 0}, "mean_difference": -0.145, "mean_absolute_difference_as_percent_of_the_mean_size": 9.3, "mean_absolute_difference_in_changes_between_members_as_percent_of_their_mean_size": 21.2}, "rev-vdW-DF2 against r²SCAN+rVV10": {"on_each_member's_sign": {"agree": 2, "disagree": 0}, "on_each_pair's_order": {"agree": 1, "disagree": 0}, "mean_difference": -0.13, "mean_absolute_difference_as_percent_of_the_mean_size": 8.4, "mean_absolute_difference_in_changes_between_members_as_percent_of_their_mean_size": 18.2}, "RPBE against r²SCAN+rVV10": {"on_each_member's_sign": {"agree": 2, "disagree": 0}, "on_each_pair's_order": {"agree": 1, "disagree": 0}, "mean_difference": 0.19, "mean_absolute_difference_as_percent_of_the_mean_size": 23.8, "mean_absolute_difference_in_changes_between_members_as_percent_of_their_mean_size": 224.2}}}, {"quantity": "the saddle's energy from the gas, in eV", "methods_and_checks": [{"for": ["Si(100)-(2×1), with one H on each dimer atom"], "about": "Plane-wave PAW DFT on slabs in VASP 6.6.1, with no zero-point terms. A learned potential proposed the structures, r²SCAN+rVV10 converged them, and any other method is a single point on those. This sort of step hasn't been checked against measurements. Where 17 of our saddles' energies from the gas were set against experiments, mostly for small molecules on silicon and metals, r²SCAN+rVV10 was off by 0.38 eV on average (70% of their mean size), and too low in 16. On the same structures the error was 0.30 eV (55%) in rev-vdW-DF2, 0.28 eV (51%) in RPBE. These checks, and any counts of repeated searches, are from calculations in our DFT code, another code. On our DFT code's structures for 81 cases, VASP's barriers and energies differed from that code's by a mean 0.016 eV in r²SCAN+rVV10 (1.4% of their mean size), by 0.009 eV or less in HSE06-D3(BJ) and RPBE (under 1%), and by 0.031 eV in rev-vdW-DF2 (3%). In the 38 quickest of 64 cases that were repeated whole, r²SCAN+rVV10's values differed by a median 0.013 eV (1%). But three of those searches ended with another path or site, and had values up to fourfold, or 1.5 eV, apart. RPBE has no dispersion term, so can put a state that dispersion binds, as it does a large adsorbed molecule, far too high. The methods' agreement is therefore also counted without it."}, {"for": ["α-cristobalite SiO₂(101) with 4.9 single silanols per nm²"], "about": "Plane-wave PAW DFT on slabs in VASP 6.6.1, with no zero-point terms. A learned potential proposed the structures, r²SCAN+rVV10 converged them, and any other method is a single point on those. This sort of step missed our check against measurements. Against 4 measured apparent activation energies, of silanes with silica's OH and of water with Al–CH₃, with zero-point terms added, r²SCAN+rVV10 was off by 0.27 eV on average (31% of their mean size), and too low in 2. On the same structures the error was 0.26 eV (30%) in HSE06-D3(BJ), 0.28 eV (33%) in rev-vdW-DF2, 0.48 eV (56%) in RPBE. Of 5 differences over 0.3 eV between those cases, r²SCAN+rVV10 had the right sign in 3, and was off by 0.45 eV (55%) on average. One reference was measured in supercritical CO₂, and one is our slope through two measured rates. No barrier of a metal precursor, or on a nitride, was checked. As a rough test of energies, one molecule's ligand exchanges in r²SCAN+rVV10 released this share of a whole cycle's measured heat, which includes the film's condensation: 72% for Al₂O₃. These checks, and any counts of repeated searches, are from calculations in our DFT code, another code. On our DFT code's structures for 81 cases, VASP's barriers and energies differed from that code's by a mean 0.016 eV in r²SCAN+rVV10 (1.4% of their mean size), by 0.009 eV or less in HSE06-D3(BJ) and RPBE (under 1%), and by 0.031 eV in rev-vdW-DF2 (3%). In the 38 quickest of 64 cases that were repeated whole, r²SCAN+rVV10's values differed by a median 0.013 eV (1%). But three of those searches ended with another path or site, and had values up to fourfold, or 1.5 eV, apart. RPBE has no dispersion term, so can put a state that dispersion binds, as it does a large adsorbed molecule, far too high. The methods' agreement is therefore also counted without it."}], "members": [{"member": "Si(100)-(2×1), with one H on each dimer atom", "note": "Its own record lists a doubt.", "r²SCAN+rVV10": 0.23, "HSE06-D3(BJ)": 0.02, "rev-vdW-DF2": 0.11, "RPBE": 2.28}, {"member": "α-cristobalite SiO₂(101) with 4.9 single silanols per nm²", "note": "Its own record lists a doubt. Its largest rise ends at a product far above its lowest.", "r²SCAN+rVV10": -1.09, "HSE06-D3(BJ)": -1.11, "rev-vdW-DF2": -0.99, "RPBE": 1.21}], "agreement": {"margin": 0.03, "all methods but RPBE": {"on_each_member's_sign": {"agree": 1, "disagree": 0, "too_close_to_tell": 1}, "on_each_pair's_order": {"agree": 1, "disagree": 0}}, "all methods": {"on_each_member's_sign": {"agree": 0, "disagree": 1, "too_close_to_tell": 1}, "on_each_pair's_order": {"agree": 1, "disagree": 0}}, "HSE06-D3(BJ) against r²SCAN+rVV10": {"on_each_member's_sign": {"agree": 1, "disagree": 0, "too_close_to_tell": 1}, "on_each_pair's_order": {"agree": 1, "disagree": 0}, "mean_difference": -0.115, "mean_absolute_difference_as_percent_of_the_mean_size": 17.4, "mean_absolute_difference_in_changes_between_members_as_percent_of_their_mean_size": 14.4}, "rev-vdW-DF2 against r²SCAN+rVV10": {"on_each_member's_sign": {"agree": 2, "disagree": 0}, "on_each_pair's_order": {"agree": 1, "disagree": 0}, "mean_difference": -0.01, "mean_absolute_difference_as_percent_of_the_mean_size": 16.7, "mean_absolute_difference_in_changes_between_members_as_percent_of_their_mean_size": 16.7}, "RPBE against r²SCAN+rVV10": {"on_each_member's_sign": {"agree": 1, "disagree": 1}, "on_each_pair's_order": {"agree": 1, "disagree": 0}, "mean_difference": 2.17, "mean_absolute_difference_as_percent_of_the_mean_size": 329.5, "mean_absolute_difference_in_changes_between_members_as_percent_of_their_mean_size": 18.9}}}, {"quantity": "the adsorption energy, in eV", "methods_and_checks": [{"for": ["Si(100)-(2×1), with one H on each dimer atom"], "about": "Plane-wave PAW DFT on slabs in VASP 6.6.1, with no zero-point terms. A learned potential proposed the structures, r²SCAN+rVV10 converged them, and any other method is a single point on those. This sort of step hasn't been checked against measurements. Where 17 of our saddles' energies from the gas were set against experiments, mostly for small molecules on silicon and metals, r²SCAN+rVV10 was off by 0.38 eV on average (70% of their mean size), and too low in 16. On the same structures the error was 0.30 eV (55%) in rev-vdW-DF2, 0.28 eV (51%) in RPBE. These checks, and any counts of repeated searches, are from calculations in our DFT code, another code. On our DFT code's structures for 81 cases, VASP's barriers and energies differed from that code's by a mean 0.016 eV in r²SCAN+rVV10 (1.4% of their mean size), by 0.009 eV or less in HSE06-D3(BJ) and RPBE (under 1%), and by 0.031 eV in rev-vdW-DF2 (3%). In the 38 quickest of 64 cases that were repeated whole, r²SCAN+rVV10's values differed by a median 0.013 eV (1%). But three of those searches ended with another path or site, and had values up to fourfold, or 1.5 eV, apart. RPBE has no dispersion term, so can put a state that dispersion binds, as it does a large adsorbed molecule, far too high. The methods' agreement is therefore also counted without it."}, {"for": ["α-cristobalite SiO₂(101) with 4.9 single silanols per nm²"], "about": "Plane-wave PAW DFT on slabs in VASP 6.6.1, with no zero-point terms. A learned potential proposed the structures, r²SCAN+rVV10 converged them, and any other method is a single point on those. This sort of step missed our check against measurements. Against 4 measured apparent activation energies, of silanes with silica's OH and of water with Al–CH₃, with zero-point terms added, r²SCAN+rVV10 was off by 0.27 eV on average (31% of their mean size), and too low in 2. On the same structures the error was 0.26 eV (30%) in HSE06-D3(BJ), 0.28 eV (33%) in rev-vdW-DF2, 0.48 eV (56%) in RPBE. Of 5 differences over 0.3 eV between those cases, r²SCAN+rVV10 had the right sign in 3, and was off by 0.45 eV (55%) on average. One reference was measured in supercritical CO₂, and one is our slope through two measured rates. No barrier of a metal precursor, or on a nitride, was checked. As a rough test of energies, one molecule's ligand exchanges in r²SCAN+rVV10 released this share of a whole cycle's measured heat, which includes the film's condensation: 72% for Al₂O₃. These checks, and any counts of repeated searches, are from calculations in our DFT code, another code. On our DFT code's structures for 81 cases, VASP's barriers and energies differed from that code's by a mean 0.016 eV in r²SCAN+rVV10 (1.4% of their mean size), by 0.009 eV or less in HSE06-D3(BJ) and RPBE (under 1%), and by 0.031 eV in rev-vdW-DF2 (3%). In the 38 quickest of 64 cases that were repeated whole, r²SCAN+rVV10's values differed by a median 0.013 eV (1%). But three of those searches ended with another path or site, and had values up to fourfold, or 1.5 eV, apart. RPBE has no dispersion term, so can put a state that dispersion binds, as it does a large adsorbed molecule, far too high. The methods' agreement is therefore also counted without it."}], "members": [{"member": "Si(100)-(2×1), with one H on each dimer atom", "note": "Its own record lists a doubt.", "r²SCAN+rVV10": -0.98, "HSE06-D3(BJ)": -1.18, "rev-vdW-DF2": -1.03, "RPBE": 0.46}, {"member": "α-cristobalite SiO₂(101) with 4.9 single silanols per nm²", "note": "Its own record lists a doubt. Its largest rise ends at a product far above its lowest.", "r²SCAN+rVV10": -1.76, "HSE06-D3(BJ)": -1.84, "rev-vdW-DF2": -1.58, "RPBE": 0.46}], "agreement": {"margin": 0.03, "all methods but RPBE": {"on_each_member's_sign": {"agree": 2, "disagree": 0}, "on_each_pair's_order": {"agree": 1, "disagree": 0}}, "all methods": {"on_each_member's_sign": {"agree": 0, "disagree": 2}, "on_each_pair's_order": {"agree": 0, "disagree": 0, "too_close_to_tell": 1}}, "HSE06-D3(BJ) against r²SCAN+rVV10": {"on_each_member's_sign": {"agree": 2, "disagree": 0}, "on_each_pair's_order": {"agree": 1, "disagree": 0}, "mean_difference": -0.14, "mean_absolute_difference_as_percent_of_the_mean_size": 10.2, "mean_absolute_difference_in_changes_between_members_as_percent_of_their_mean_size": 15.4}, "rev-vdW-DF2 against r²SCAN+rVV10": {"on_each_member's_sign": {"agree": 2, "disagree": 0}, "on_each_pair's_order": {"agree": 1, "disagree": 0}, "mean_difference": 0.065, "mean_absolute_difference_as_percent_of_the_mean_size": 8.4, "mean_absolute_difference_in_changes_between_members_as_percent_of_their_mean_size": 29.5}, "RPBE against r²SCAN+rVV10": {"on_each_member's_sign": {"agree": 0, "disagree": 2}, "on_each_pair's_order": {"agree": 0, "disagree": 0, "too_close_to_tell": 1}, "mean_difference": 1.83, "mean_absolute_difference_as_percent_of_the_mean_size": 133.6, "mean_absolute_difference_in_changes_between_members_as_percent_of_their_mean_size": 100.0}}}, {"quantity": "the reaction energy, in eV", "methods_and_checks": [{"for": ["Si(100)-(2×1), with one H on each dimer atom"], "about": "Plane-wave PAW DFT on slabs in VASP 6.6.1, with no zero-point terms. A learned potential proposed the structures, r²SCAN+rVV10 converged them, and any other method is a single point on those. This sort of step hasn't been checked against measurements. Where 17 of our saddles' energies from the gas were set against experiments, mostly for small molecules on silicon and metals, r²SCAN+rVV10 was off by 0.38 eV on average (70% of their mean size), and too low in 16. On the same structures the error was 0.30 eV (55%) in rev-vdW-DF2, 0.28 eV (51%) in RPBE. These checks, and any counts of repeated searches, are from calculations in our DFT code, another code. On our DFT code's structures for 81 cases, VASP's barriers and energies differed from that code's by a mean 0.016 eV in r²SCAN+rVV10 (1.4% of their mean size), by 0.009 eV or less in HSE06-D3(BJ) and RPBE (under 1%), and by 0.031 eV in rev-vdW-DF2 (3%). In the 38 quickest of 64 cases that were repeated whole, r²SCAN+rVV10's values differed by a median 0.013 eV (1%). But three of those searches ended with another path or site, and had values up to fourfold, or 1.5 eV, apart. RPBE has no dispersion term, so can put a state that dispersion binds, as it does a large adsorbed molecule, far too high. The methods' agreement is therefore also counted without it."}, {"for": ["α-cristobalite SiO₂(101) with 4.9 single silanols per nm²"], "about": "Plane-wave PAW DFT on slabs in VASP 6.6.1, with no zero-point terms. A learned potential proposed the structures, r²SCAN+rVV10 converged them, and any other method is a single point on those. This sort of step missed our check against measurements. Against 4 measured apparent activation energies, of silanes with silica's OH and of water with Al–CH₃, with zero-point terms added, r²SCAN+rVV10 was off by 0.27 eV on average (31% of their mean size), and too low in 2. On the same structures the error was 0.26 eV (30%) in HSE06-D3(BJ), 0.28 eV (33%) in rev-vdW-DF2, 0.48 eV (56%) in RPBE. Of 5 differences over 0.3 eV between those cases, r²SCAN+rVV10 had the right sign in 3, and was off by 0.45 eV (55%) on average. One reference was measured in supercritical CO₂, and one is our slope through two measured rates. No barrier of a metal precursor, or on a nitride, was checked. As a rough test of energies, one molecule's ligand exchanges in r²SCAN+rVV10 released this share of a whole cycle's measured heat, which includes the film's condensation: 72% for Al₂O₃. These checks, and any counts of repeated searches, are from calculations in our DFT code, another code. On our DFT code's structures for 81 cases, VASP's barriers and energies differed from that code's by a mean 0.016 eV in r²SCAN+rVV10 (1.4% of their mean size), by 0.009 eV or less in HSE06-D3(BJ) and RPBE (under 1%), and by 0.031 eV in rev-vdW-DF2 (3%). In the 38 quickest of 64 cases that were repeated whole, r²SCAN+rVV10's values differed by a median 0.013 eV (1%). But three of those searches ended with another path or site, and had values up to fourfold, or 1.5 eV, apart. RPBE has no dispersion term, so can put a state that dispersion binds, as it does a large adsorbed molecule, far too high. The methods' agreement is therefore also counted without it."}], "members": [{"member": "Si(100)-(2×1), with one H on each dimer atom", "note": "Its own record lists a doubt. In RPBE another of its products lies lower.", "r²SCAN+rVV10": 0.63, "HSE06-D3(BJ)": 0.22, "rev-vdW-DF2": 0.48, "RPBE": 1.35}, {"member": "α-cristobalite SiO₂(101) with 4.9 single silanols per nm²", "note": "Its own record lists a doubt. Its largest rise ends at a product far above its lowest.", "r²SCAN+rVV10": -1.12, "HSE06-D3(BJ)": -1.2, "rev-vdW-DF2": -1.02, "RPBE": -0.25}], "agreement": {"margin": 0.03, "all methods but RPBE": {"on_each_member's_sign": {"agree": 2, "disagree": 0}, "on_each_pair's_order": {"agree": 1, "disagree": 0}}, "all methods": {"on_each_member's_sign": {"agree": 2, "disagree": 0}, "on_each_pair's_order": {"agree": 1, "disagree": 0}}, "HSE06-D3(BJ) against r²SCAN+rVV10": {"on_each_member's_sign": {"agree": 2, "disagree": 0}, "on_each_pair's_order": {"agree": 1, "disagree": 0}, "mean_difference": -0.245, "mean_absolute_difference_as_percent_of_the_mean_size": 28.0, "mean_absolute_difference_in_changes_between_members_as_percent_of_their_mean_size": 18.9}, "rev-vdW-DF2 against r²SCAN+rVV10": {"on_each_member's_sign": {"agree": 2, "disagree": 0}, "on_each_pair's_order": {"agree": 1, "disagree": 0}, "mean_difference": -0.025, "mean_absolute_difference_as_percent_of_the_mean_size": 14.3, "mean_absolute_difference_in_changes_between_members_as_percent_of_their_mean_size": 14.3}, "RPBE against r²SCAN+rVV10": {"on_each_member's_sign": {"agree": 2, "disagree": 0}, "on_each_pair's_order": {"agree": 1, "disagree": 0}, "mean_difference": 0.795, "mean_absolute_difference_as_percent_of_the_mean_size": 90.9, "mean_absolute_difference_in_changes_between_members_as_percent_of_their_mean_size": 8.6}}}]}